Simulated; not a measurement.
{"formula": "Co2GeS4", "space_group": "Fd-3m", "property": "band gap", "method": {"name": "HSE06, without phonons or spin–orbit coupling", "program": "dft", "known_error": "In our tests HSE06 left no gap in two magnets that are measured to have one of about 1 eV or more."}, "notes": ["The calculation keeps the crystal's symmetry, so it could miss a gap that needs orbitals or charges to order, or atoms to pair.", "The remaining notes are on the crystal's structure and ground state.", "Without a U, r²SCAN can turn an insulating sulfide or selenide with moments into a metal, as r²SCAN did GaV₄S₈ in our tests, though most such metals had no gap in HSE06 either.", "r²SCAN can give a metal moments that are too large, or that the real one lacks, and can choose the wrong order."], "structure": {"origin_choice": 2, "cell": {"a": 9.719}, "sites": [["Co", "16c", 0, 0, 0], ["Ge", "8b", 0.375, 0.375, 0.375], ["S", "32e", 0.2366, 0.2366, 0.2366]], "relaxed_in": "r²SCAN", "starting_structure": "a calculated one from the Open Quantum Materials Database"}, "values": {"band_gap_eV": 0.0}, "ground_state": {"method": "r²SCAN", "program": "dft", "energy_above_hull_meV_per_atom": 93, "band_gap_eV": 0.0, "magnetic_order": "ferromagnetic"}, "notes_on_the_results": {"notes": ["Neither spin has a gap at the Fermi level in HSE06."]}, "run_times": {"this_property": ["HSE06 single point with band energies, 2 runs (14 atoms, 4×4×4 k-mesh, bands at 4 k-points, spin-polarised): 55 to 65 s each on 16 vCPUs (AMD EPYC).", "PBEsol+U single point, 6 runs (14 atoms, 16 k-points, spin-polarised): 8 to 13 s each on 4 vCPUs (AMD EPYC), summing to 61 s.", "PBEsol+U search for the lowest filling of the orbitals (14 atoms, 16 k-points, spin-polarised, light settings): 87 s on 4 vCPUs (AMD EPYC).", "Together these used 42 vCPU-minutes."]}}